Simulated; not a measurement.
{"formula": "Fe2PoBr8", "space_group": "C2/m", "property": "effective masses", "method": {"name": "r²SCAN+U+rVV10 without spin–orbit coupling or phonons, as the bare bands' conductivity masses, averaged over each edge's carriers at 300 K", "program": "The DFT code and BoltzTraP2 26.3.1"}, "notes": ["A carrier's mass is the harmonic mean over directions.", "The distance to the next band is the least at one k-point, among the states within 0.1 eV of the edge.", "The moments are held in their order, which a real crystal may have lost at 300 K. Another order, even of nearly the same energy, can halve or double a heavy mass.", "These masses can depend strongly on the U, and with the same U two codes differed by a quarter in one of our tests. Real carriers in such a crystal may hop as small polarons, which are left out.", "The remaining notes are on the crystal's structure and ground state.", "Nearly all the compounds of Po from which the hull is built are copies of like elements' compounds, so a missing competing phase is likelier than usual.", "Without spin–orbit coupling, the gap in r²SCAN+U+rVV10 of a compound of Pb, Bi or Po can be far wider than the real one, as it is in PbTe and Bi₂Te₃.", "With spin–orbit coupling a gap in r²SCAN+U+rVV10 is usually too narrow, so it needn't be nearer the real one than the gap without.", "r²SCAN+U+rVV10 can choose the wrong magnetic order, or give one to a crystal that really has none."], "caution": "Some of these results are doubtful; see the notes after them.", "structure": {"cell": {"a": 13.911, "b": 7.688, "c": 6.55, "beta": 90.46}, "sites": [["Fe", "4i", 0.1801, 0, 0.5851], ["Po", "2a", 0, 0, 0], ["Br", "4i", 0.1775, 0, 0.2069], ["Br", "4i", 0.3388, 0, 0.7046], ["Br", "8j", 0.0794, 0.244, 0.7367]], "relaxed_in": "r²SCAN+U+rVV10 (U = 2.5 eV on Fe)", "starting_structure": "a guess, made by putting other elements into another crystal's structure, with its cell estimated from like compounds, by learned potentials and a fit to DFT's volumes"}, "values": {"electron_mass_mₑ": 1.5, "electron_masses_by_direction_mₑ": {"along a": 0.81, "along b": 2.1, "along c": 3.1}, "electron_density_of_states_mass_mₑ": 1.5, "effective_density_of_conduction_states_at_300_K_per_cm3": 4.6e+19, "distance_to_the_next_conduction_band_of_its_spin_eV": 0.32, "hole_mass_mₑ": 3.0, "hole_masses_by_direction_mₑ": {"at 21° from [10−1]": 1.2, "along b": 9.3, "at 19° from [101]": 12}, "hole_density_of_states_mass_mₑ": 4.4, "effective_density_of_valence_states_at_300_K_per_cm3": 2.3e+20, "distance_to_the_next_valence_band_of_its_spin_eV": 0.21}, "ground_state": {"method": "r²SCAN+U+rVV10", "program": "dft", "energy_above_hull_meV_per_atom": 100, "magnetic_order": "antiferromagnetic"}, "notes_on_the_results": {"notes": ["Spin–orbit coupling, which is left out, takes much of r²SCAN+U+rVV10's gap, so the real masses may be far from these, and even several times lighter.", "The magnetic cell is twice as large as the crystal's primitive cell. That folds the bands, so the next band can be the same one, brought from another wavevector.", "The remaining notes are on the crystal's structure and ground state.", "The crystal's relaxation moved far from the starting structure."], "on_the_method": {"known_error": "We have no test on magnets or on bands as narrow as its holes', whose masses depend strongly on the functional and the U, and whose real carriers often hop as small polarons."}}, "run_times": {"this_property": ["r²SCAN+U+rVV10 single point with band energies, 5 runs (22 atoms, 72 k-points, spin-polarised): from 88 s (bands at 32 k-points) to 7.5 min (bands at 224 k-points) on 16 vCPUs (Intel Xeon), summing to 25 min.", "BoltzTraP2, band interpolation and Boltzmann transport (22 atoms, 16 bands, 472 irreducible k-points): 6 s on 4 vCPUs (AMD EPYC).", "Together these used 6.8 vCPU-hours."]}}